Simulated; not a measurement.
{"formula": "FeAl3", "space_group": "P4_2/mnm", "property": "doping limits", "method": {"name": "r²SCAN supercells of the charged native defects, at one k-point, corrected for their size, and set against HSE06's band edges", "program": "VASP 6.6.1, with our DFT code for the band edges and the permittivity, and pydefect 0.10.1 for the correction", "known_error": "Where two crystals' limits differed by 0.75 eV or more, the one with the lower value had reached the higher measured carrier density in 26 of 26 p-type pairs, mostly against three oxides, and 36 of 47 n-type ones, and in wide gaps the limits can be too hopeful by 0.7 eV or more."}, "notes": ["A limit is the Fermi level at which the first of these native defects costs nothing, and says nothing of whether a dopant dissolves or is shallow.", "The remaining notes are on the crystal's structure and ground state.", "r²SCAN puts the magnetic metals Cr, Fe and Co too low in energy beside many of their compounds, so one that has been made can seem unstable, most of all where that element is among its competing phases.", "In an intermetallic compound, boride, carbide or silicide of a transition metal, the gap in r²SCAN can be too wide as well as too narrow."], "structure": {"cell": {"a": 6.239, "c": 6.265}, "sites": [["Fe", "4f", 0.1544, 0.1544, 0], ["Al", "4c", 0, 0.5, 0], ["Al", "8j", 0.344, 0.344, 0.2628]], "relaxed_in": "r²SCAN", "starting_structure": "a calculated one from the Alexandria database"}, "values": {"host_band_gap_eV": 0.66, "p_type_limit_above_valence_band_eV": -0.32, "n_type_limit_below_conduction_band_eV": -0.69, "growth_for_these_limits": "the only one that competing phases leave"}, "ground_state": {"method": "r²SCAN", "program": "our DFT code", "energy_above_hull_meV_per_atom": 19, "magnetic_order": "none"}, "notes_on_the_results": {"notes": ["The limits are from vacancies of Fe and Al; interstitial Fe and Al; the antisites Fe on Al and Al on Fe. Net charges are in brackets, with any spin. The elements' usual charges are no guide here, so each is taken with its electrons paired at growing charges of both signs, up to one that is too great for it, and beyond 4 only as far as its ions' full charges lead. Unpaired electrons are tried where one of those states has a level for them. A listed state needn't be the defect's stable one anywhere in the gap, and at a high charge may include carriers that the host traps beside it. High spins are tried on an added Fe atom, but seldom on those around a defect. A defect that rebuilds its bonds in a way that wasn't calculated may cost less, which would make a limit too hopeful. The supercell has 64 atoms, and its images lie 10.8 Å apart. There, at one mean-value k-point, away from Γ, VASP relaxed 115 defect structures with PBEsol, and then, with r²SCAN, each defect's best at each charge that it held. A relaxation stops, often at its first step in the second functional, once it is predicted to gain under 4 meV more in the first or 8 meV in the second, and that gain is counted. One that runs out of steps may have up to 50 meV left. The size correction (after Kumagai and Oba) uses a static permittivity of 34 to 53 by axis.", "Aligned by the mean electrostatic potential, HSE06's valence-band top lies 0.29 eV below r²SCAN's, and its conduction-band bottom 0.10 eV above r²SCAN's, whose gap is 0.27 eV with the supercell's settings. HSE06 may make the gap of a non-magnetic compound of Fe far too wide, as it does that of pyrite, FeS₂, by over 1 eV, and the limits then too deep. The chemical potentials are bounded by the crystal's competing phases, calculated in our DFT code with r²SCAN at 0 K. Any lower form of its own formula is ignored. These energies put the crystal 19 meV per atom above its competing phases of other formulas, which is within the functional's error, so it is taken as level with them, which narrows the chemical potentials' range or fixes them.", "p-type limit: −0.32 eV, counted from the valence-band top into the gap, and so inside the band. Only with the Fermi level there would interstitial Fe (3+, spin 1/2) cost nothing. This is with chemical potentials, counted from the elements at 0 K, of −0.45 eV for Fe and −0.15 eV for Al, in equilibrium with solid FeAl₂ (structure by analogy) and solid Fe₄Al₁₃ from the Materials Project. The limit depends on how stable solid FeAl₂ really is, for which only a predicted structure was used.", "In that growth, with the Fermi level at the valence-band top, the formation energies, in the order in which the donors would pin it, are 0.95 eV for interstitial Fe (3+, spin 1/2), 1.12 eV for interstitial Al (3+), 1.06 eV for interstitial Fe (2+, spin 1), 1.20 eV for interstitial Al (2+, spin 1/2), 2.31 eV for Al on Fe (3+), 1.69 eV for Al on Fe (2+, spin 1/2), 3.07 eV for the Al vacancy (3+), 1.03 eV for interstitial Fe (+, spin 3/2), 2.34 eV for the Fe vacancy (2+), 4.18 eV for Fe on Al (3+), 1.49 eV for interstitial Al (+, spin 1), 1.92 eV for Al on Fe (+), 2.31 eV for the Fe vacancy (+, spin 1/2), 3.03 eV for the Al vacancy (+) and 3.44 eV for Fe on Al (+). Where a defect costs more at a greater charge, by these energies it never takes that charge with the Fermi level in the gap. Interstitial Fe (3+, spin 1/2) has 8 Al at 2.42 to 2.57 Å.", "n-type limit: −0.69 eV, counted from the conduction-band bottom into the gap, and so inside the band. Only with the Fermi level there would Fe on Al (2−, spin 3/2) cost nothing. This is in the same growth. The limit depends on how stable solid FeAl₂ really is, for which only a predicted structure was used.", "In that growth, with the Fermi level at the conduction-band bottom, the formation energies, in the order in which the acceptors would pin it, are 1.39 eV for Fe on Al (2−, spin 3/2), 2.15 eV for the Al vacancy (3−), 2.20 eV for the Fe vacancy (3−, spin 1/2), 1.83 eV for the Fe vacancy (2−, spin 1), 1.89 eV for interstitial Fe (2−), 3.24 eV for Fe on Al (3−), 1.24 eV for Fe on Al (−, spin 2), 2.68 eV for the Al vacancy (2−, spin 1/2), 1.49 eV for interstitial Fe (−, spin 1/2), 1.64 eV for the Fe vacancy (−, spin 1/2), 2.25 eV for interstitial Al (−), 2.55 eV for the Al vacancy (−, spin 1) and 2.64 eV for Al on Fe (−). Where a defect costs more at a greater charge, by these energies it never takes that charge with the Fermi level in the gap. Fe on Al (2−, spin 3/2) has 2 Fe at 2.44 Å and 10 Al at 2.70 to 2.97 Å, where Al had 2 Fe at 2.36 Å and 10 Al at 2.79 to 3.13 Å.", "The Fe vacancy (4+), the Fe vacancy (3+), the Al vacancy (2+), interstitial Fe (4+) and Fe on Al (2+) are left out, since each doesn't hold that charge here, and takes electrons from the valence band or from distant atoms. The Fe vacancy (4−), interstitial Fe (4−), interstitial Fe (3−), interstitial Al (3−), interstitial Al (2−), Fe on Al (4−), Al on Fe (3−) and Al on Fe (2−) are left out, since each doesn't hold that charge here, and gives electrons to the conduction band or to distant atoms. Whether a defect holds a charge was tested only in PBEsol or r²SCAN, so a state that is left out might be held with the Fermi level between r²SCAN's band edge and HSE06's. Both limits lie beyond r²SCAN's own band edges, so such a state could pin the Fermi level sooner. A hole or an electron in a wide orbital that is made of a band's own states is taken to move with that band's edge from r²SCAN to HSE06. The formation energies above include that change, which is 0.58 eV for the Fe vacancy (2+), 0.58 eV for the Fe vacancy (+, spin 1/2), 0.58 eV for Fe on Al (+), 1.15 eV for Fe on Al (3+), 0.58 eV for Al on Fe (3+), 0.10 eV for the Fe vacancy (2−, spin 1), 0.31 eV for the Fe vacancy (3−, spin 1/2), 0.20 eV for Fe on Al (3−), 0.10 eV for Fe on Al (2−, spin 3/2) and 0.20 eV for Al on Fe (−)."]}, "run_times": {"this_property": ["Our DFT code, r²SCAN single point (16 atoms, 36 k-points): 6 s on 4 vCPUs (Intel Xeon Platinum 8488C).", "Our DFT code, HSE06 single point with band energies (16 atoms, 54 k-points, bands at 3 k-points): 60 s on 16 vCPUs (Intel Xeon).", "Our DFT code, r²SCAN single point with band energies (16 atoms, 5×5×5 k-mesh, bands at 4 k-points): 8 s on 4 vCPUs (Intel Xeon 6975P-C).", "Our DFT code, r²SCAN DFPT Γ-point phonons, permittivity and Born charges with their ground state (16 atoms, 5×5×5 k-mesh, further k-points of its own for the field's response): 42 s on 16 vCPUs (AMD EPYC).", "pydefect, finite-size charge corrections, 157 runs: 2 to 5 s each on 4 vCPUs, summing to 6.1 min.", "Its runs, timed or not, include those on the perfect crystal, and any on an element, but not those behind its hull of competing phases."]}}